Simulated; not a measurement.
{"formula": "Er2Ni2In", "space_group": "P4/mbm", "property": "plasma frequency and Fermi velocity", "method": {"name": "r²SCAN", "program": "Our DFT code and BoltzTraP2 26.3.1", "known_error": "In our tests on 28 metals, its plasma frequencies missed the measured ones by 13% in the median and were mostly too high, most of all in the magnets Fe and FeSn, at 1.7 and 2.6 times the measured."}, "notes": ["BoltzTraP2 interpolated the bands from 1800 irreducible k-points. The sums over the Fermi surface are at 300 K, without spin–orbit coupling. The plasma frequency is Drude's, unscreened. All electrons are taken to have one mean free path λ, which isn't calculated. Correlations that make electrons heavier are left out.", "The remaining notes are on the crystal's structure and ground state.", "A real form can lie above another if it is made at high pressure or temperature. DFT can also misrank two forms, as r²SCAN puts rutile above anatase, and hcp Co above bcc.", "Er is calculated as trivalent, with its 4f electrons held in the core, so their moment and levels are left out. Its PAW file is pslibrary's, regenerated with an added f projector that was set by agreement with VASP."], "values": {"plasma_frequency_eV": 3.93, "rms_fermi_velocity_1e5_m_per_s": 4.53, "resistivity_times_mean_free_path_1e-16_ohm_m2": 15.8, "lowest_plasma_frequency_eV": 3.59, "highest_plasma_frequency_eV": 4.53, "resistivity_times_mean_free_path_along_best_axis_1e-16_ohm_m2": 12.7, "resistivity_times_mean_free_path_along_worst_axis_1e-16_ohm_m2": 18.0}, "structure": {"cell": {"a": 7.312, "c": 3.566}, "sites": [["Er", "4g", 0.1752, 0.6752, 0], ["Ni", "4h", 0.3808, 0.8808, 0.5], ["In", "2b", 0, 0, 0.5]], "relaxed_in": "r²SCAN", "starting_structure": "a calculated one from the Materials Project"}, "ground_state": {"method": "r²SCAN", "program": "our DFT code", "energy_above_hull_meV_per_atom": 29, "magnetic_order_without_4f_moments": "none"}, "notes_on_the_results": {"notes": ["The plasma frequency is 3.59 eV in the ab plane and 4.53 along c, with a root mean square of 3.93. On their own k-mesh, these sums have 0.55 states per eV and atom at the Fermi level.", "The resistivity times λ is 18.0 × 10⁻¹⁶ Ω m² in the ab plane and 12.7 along c, with a harmonic mean of 15.8.", "The remaining notes are on the crystal's structure and ground state.", "The crystal lies 29 meV per atom above another structure of this formula, one from the Materials Project in space group Cmmm."]}, "run_times": {"this_property": ["Our DFT code, r²SCAN single point with band energies (10 atoms, 224 k-points, bands at 54 k-points): 19 s on 4 vCPUs (AMD EPYC).", "Our DFT code, r²SCAN single point with band energies, 9 runs (10 atoms, 224 k-points): from 10 s (bands at 120 k-points) to 25 s (bands at 900 k-points) on 16 vCPUs (AMD EPYC), summing to 2.6 min.", "BoltzTraP2, band interpolation and Boltzmann transport, 5 runs (10 atoms, 10 bands): from 5 s (54 irreducible k-points) to 46 s (1,800 irreducible k-points) on 4 vCPUs (AMD EPYC), summing to 77 s.", "Together these used 48 vCPU-minutes."]}}